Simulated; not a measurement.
{"step": "SiHCl3* → SiCl3* + H*", "covered_by": "CO*, 4 in the cell, or 3.4 a nm²", "face": "CoSi(100)", "about": "Part of a network of reactions for the thermal atomic layer deposition of CoSi on itself. The slab was cut from the crystal at rev-vdW-DF2's lattice (a = 4.419 Å), and is 7.5 Å thick, with its lowest 50% of atoms held and Co and Si outermost. In rev-vdW-DF2 it had the lowest surface energy, by only 1 to 3%, of 29 endings of 6 low-index faces that aren't polar, each in its smallest cell, at chemical potentials midway between those of the film's equilibria with its two neighbouring solids. In rev-vdW-DF2's tests of this slab with Cl, CO and an adatom, a finer k-mesh than the energies' moved an energy of adsorption by up to 0.008 eV (0.5%), a wider cell (where the site was the same) by 0.005 eV (0.3%), and more held layers by 0.01 eV (0.7%), where the percentages are of those energies' mean size. The clean slab has no moment in rev-vdW-DF2, but r²SCAN+rVV10 has a magnetic state that is 20 meV an atom lower, which isn't used.", "method": "Plane-wave PAW DFT in our DFT code. rev-vdW-DF2 made the structures and vibrations, from starts that learned potentials proposed, and r²SCAN+rVV10, optB88-vdW and RPBE are single points on those structures. optB88-vdW is close kin to rev-vdW-DF2, so their agreement shows little. RPBE has no dispersion, so it binds large fragments too weakly, to the slab and to each other. A star marks what is adsorbed. Energies are electronic, with no zero-point energy unless they say so. PET-MAD ran with D3 dispersion. The slab is Co48Si48, with its lowest 48 atoms held, in a cell of 1.17 nm² by 25 Å, with a dipole correction. Its k-mesh is 2×2 shifted for structures and 3×3 for energies, which are extrapolated from a Gaussian smearing of 0.2 eV. Each energy had a search for lower electronic states. rev-vdW-DF2's also tested for a magnet, and the other methods have spin only where it found one. In a bond or a structure the slab's atoms are marked (s) and the layer's (l), and z is from the slab's highest atom under the layer alone. Atoms count as bonded within 1.22 times the sum of their covalent radii plus 0.1 Å, and hollows of different stacking aren't told apart. Wavenumbers are with the slab held still, so by the reduced mass the stretch of a bond to one of its atoms is too low, by up to about half where that atom is much the lighter. The layer is held still too, so the stretch of a heavy atom's bond to one of its light atoms can be several times too low. The layer's copies are spectators, and whatever the equation names is added to them. Every structure has that same count, which stay whole on the slab but are arranged anew, and its energy is taken against the layer alone, as its own search arranged it, which needn't be the lowest way. What is added can squeeze the spectators into the rest of a small cell, which can cost more than on a wide face at this coverage. Only a metal atom that is added, bare or in a complex, may bond to spectators, and not if one of its ligands is their like. Any other bond to one counts as another species, and so as another step. Whether such a layer would form, or last at a process's temperature, isn't tested here. Each reactant and product is at its lowest found, in a cell of its own with the whole layer. But SiHCl3* was sought by landing the free molecule, so a lower form may lie behind a barrier. A path may pass through such a form, and the values still count from the given one.", "the_layer_alone_in_rev-vdW-DF2": {"copies_by_their_bonds": {"C to 1 Co": 4}}, "search": "The learned potential PET-MAD began 18 scans and 40 guesses with the bonds half made, tried tops in 80 further arrangements of the spectators, and refined the lowest. DFT tried 2 of its lowest paths, and a lower one may exist. Moves between sites, of the spectators too, are taken to be faster than the step.", "known_errors": ["Against 15 barriers of small molecules on Ru, Rh, Ir and NiAl, derived from measurements (three are those of functionals that match molecular beams, one of them RPBE), the mean absolute error was 0.41 eV (46% of the mean size) in rev-vdW-DF2, 0.50 (55%) in r²SCAN+rVV10, 0.35 (39%) in optB88-vdW and 0.16 (18%) in RPBE. On average rev-vdW-DF2 put the 7 from the gas 0.56 eV (77%) too low, the 5 splittings on the surface 0.29 eV (31%) too low and the 3 recombinations 0.28 eV (22%) too high. In rev-vdW-DF2, 29 differences between them of over 0.2 eV (0.87 on average) were 58% off, and 86% had the right sign. So rev-vdW-DF2 missed our pass mark (0.2 eV and 25%, with differences under 50% off and 85% right in sign). RPBE met it. Trends between faces are barely tested. No measured case had a halogen, a precursor or a large ligand, or was on Mo or a silicide.", "That check is of clean faces. Among spectators only two values were checked, water's binding among O on Ru and CO's barrier to burning among O on Rh (with 0.44 of a layer, against the measured 0.5), and the mean absolute error was 0.18 eV (20% of the mean size) in rev-vdW-DF2, 0.33 (37%) in r²SCAN+rVV10, 0.18 (21%) in optB88-vdW and 0.27 (30%) in RPBE. These are too few for a pass.", "A lower arrangement may exist. A fragment that is no step's reactant has seldom had such a start.", "Of 161 random states and tops on covered faces, a search twice as long from another seed found one lower by over 0.1 eV for 29 (18%), by 1.12 eV at most, and only a higher one for 25. It found one for 1 of the 2 that had none.", "In 14 random cases with no spin in the narrower cells, VASP's r²SCAN+rVV10 gave the saddles' heights over their two ends within 0.008 eV of this program's on average (1.0% of their mean size), and 0.04 eV at worst."], "outcome": "The top is a saddle that was converged on DFT's forces, with a negative curvature along its mode. DFT relaxations from its two sides gave the structures before and after it. Those could stop at 0.05 eV/Å, so either may be a shelf and no true minimum. The Si–H distance is already 1.93 Å in the minimum before this saddle, which is past what counts as a bond. ", "top_above_the_reactants_eV": {"covered": {"optB88-vdW": 0.61, "RPBE": 0.7}}, "top_above_the_free_molecule_eV": {"covered": {"r²SCAN+rVV10": -1.15, "optB88-vdW": -0.89, "RPBE": 0.42, "signs": "differ, but only by RPBE's"}, "clean": {"r²SCAN+rVV10": -1.32, "optB88-vdW": -1.04, "RPBE": 0.04}}, "rise_of_the_top_from_the_clean_face_eV": {"r²SCAN+rVV10": 0.17, "optB88-vdW": 0.15, "RPBE": 0.37, "signs": "agree"}, "entrance": "PET-MAD pressed the molecule through the layer onto the slab and lifted it off in several ways, and DFT relaxed only the highest point of the lowest one or two, with the height of its centre held and springs that keep its bonds from stretching far, which can raise it. A point whose layer then moved by over 0.8 Å is passed over, so the easiest way in may be lower. It lay 3.6 Å from the slab, and at -0.27 eV against the free molecule in rev-vdW-DF2. So no clear barrier over the gas was seen, but the potential may hide one further in. The layer moved by up to 0.3 Å in that relaxation, so a point further in may lie higher.", "rates": {"about": "By transition-state theory, at kT/h over the highest in free energy of the top and the two sides, with no tunnelling, diffusion or count of equivalent paths. Where two fragments meet, a constant is per site, and is to be multiplied by both coverages. The adsorbate's atoms vibrate harmonically on a rigid slab, with imaginary modes and those under 50 cm⁻¹ raised to that, which understates the entropy of what is loosely bound. They leave out the layer's own vibrations and the entropy of its arrangements. The products apart have no energy here, so no rise to them is counted.", "°C": [200, 300, 400], "forward": {"rev-vdW-DF2_zero_point_change_to_the_top_eV": -0.04, "rev-vdW-DF2_prefactor_over_the_top_at_300_°C_per_s": "1.5e+12", "log10_rate_constant_per_s": {"rev-vdW-DF2": [7.0, 7.9, 8.6], "r²SCAN+rVV10": [7.0, 7.9, 8.5], "optB88-vdW": [6.0, 7.1, 7.9], "RPBE": [5.1, 6.4, 7.3], "range": [1.9, 1.5, 1.3], "range_without_RPBE": [1.0, 0.8, 0.7]}}, "from_the_gas": {"about": "Of an ideal gas that is trapped at every collision, and then either leaves or takes this step, on 15 sites a nm². It assumes a free way to where the path begins, which may be a ready hole in the layer, so the real chance may be orders of magnitude lower.", "collisions_per_site_and_s_at_10_Pa": [6900.0, 6300.0, 5800.0], "log10_chance_per_collision_if_the_way_in_is_free": {"rev-vdW-DF2": [0.0, 0.0, 0.0], "r²SCAN+rVV10": [0.0, 0.0, 0.0], "optB88-vdW": [0.0, 0.0, 0.0], "RPBE": [-9.0, -8.1, -7.5], "range": [9.0, 8.1, 7.5], "range_without_RPBE": [0.0, 0.0, 0.0]}}}, "in_rev-vdW-DF2": {"apart": {"SiHCl3*": "Si to 1 Co; H to 1 Co", "H*": "H to 1 Co and 1 Si"}, "along_the_path": {"before": {"eV_against_the_top_on_the_structures_mesh": -0.47, "parting_Si2–H3_Å": 1.93, "bonded": "Si to 1 Co and 1 Si; H to 1 Co; Cl to 1 Co"}, "top": {"eV_against_the_top_on_the_structures_mesh": 0.0, "parting_Si2–H3_Å": 3.14, "bonded": "Si to 2 Co and 1 Si; H to 1 Co and 1 Si; Cl to 1 Co"}, "after": {"eV_against_the_top_on_the_structures_mesh": -0.04, "parting_Si2–H3_Å": 3.69, "bonded": "Si to 2 Co and 1 Si; H to 1 Co and 1 Si; Cl to 1 Co"}}, "at_the_top": {"bonds_to_the_slab_Å": {"Si2–Co(s)": [2.35, 2.71], "Si2–Si(s)": [2.6], "H3–Co(s)": [1.57], "H3–Si(s)": [1.81], "Cl4–Co(s)": [2.33]}, "own_bonds_Å": {"Cl1–Si2": 2.08, "Si2–Cl4": 2.25, "Si2–Cl5": 2.13}, "bader_charge_e": -0.55, "bader_charges_e": {"Cl1": -0.71, "Si2": 1.78, "H3": -0.33, "Cl4": -0.62, "Cl5": -0.68}, "work_function_eV": {"the_layer_alone": 5.53, "with_it": 5.67}, "wavenumbers_cm-1": "24i 42 82 90 122 142 179 199 250 301 426 433 498 674 1562", "to_the_nearest_spectators_Å": ["Cl1–C(l) 3.17", "H3–C(l) 3.56", "Cl5–O(l) 3.63"], "structure_Å": "Cl1 0.00 0.00 2.92; Si2 -0.65 -1.47 1.60; H3 -3.51 -0.25 1.15; Cl4 0.83 -3.07 2.12; Cl5 -2.17 -2.41 2.76; Co(s) -0.18 -1.26 -0.70; Si(s) -1.78 -2.98 -0.20; Co(s) -2.64 -0.72 -0.08; Si(s) -4.74 0.26 -0.08; Co(s) 0.44 -3.81 -0.05; C(l) 0.72 2.83 1.68; C(l) -5.62 2.55 1.76; O(l) -5.59 -3.64 2.90"}}, "notes": ["On the clean face, the Si–H distance is already 1.96 Å in the minimum before the saddle, which is past what counts as a bond. "], "doubts": ["Some of these results are doubtful; see the notes after them."], "notes_on_the_results": {"doubts": ["In rev-vdW-DF2 2 of 6 starts of SiHCl3* didn't stay as they were. The lowest of those became SiCl3* + H*, 0.06 eV above the given state, which may be short-lived."]}, "run_times": ["a search for a fragment's layers with the learned potential PET-MAD (132 atoms): 5,881 s on 16 vCPUs (AMD EPYC).", "anneals by molecular dynamics, and relaxations with a learned potential, and not DFT (104 atoms): 109 s on one shared H100.", "relaxations with a learned potential, and not DFT (104 atoms): 1 s on one shared H100.", "rev-vdW-DF2 relaxation of a slab in our DFT code, 5 runs (104 atoms): 105 to 282 s each on 16 vCPUs (AMD EPYC).", "rev-vdW-DF2 single point on a slab in our DFT code, with a search for lower electronic states, 3 runs (104 to 109 atoms): 33 to 1,341 s each on 16 vCPUs (AMD EPYC, Intel Xeon).", "a search for a fragment's poses with the learned potential PET-MAD (101 atoms): 1,091 s on 16 vCPUs (AMD EPYC).", "a search for a step's saddles with the learned potential PET-MAD, 2 runs (101 to 109 atoms): 974 to 2,753 s each on 16 vCPUs (AMD EPYC, Intel Xeon).", "a search for a fragment's poses among spectators with the learned potential PET-MAD (109 atoms): 1,676 s on 16 vCPUs (Intel Xeon).", "rev-vdW-DF2 search for a saddle and its ends in our DFT code, with the learned potential PET-MAD choosing the steps, 4 runs (109 atoms): 276 to 834 s each on 16 vCPUs (AMD EPYC, Intel Xeon).", "r²SCAN+rVV10 single point on a slab in our DFT code, with a search for lower electronic states, 2 runs (104 to 109 atoms): 219 to 232 s each on 16 vCPUs (AMD EPYC, Intel Xeon).", "optB88-vdW single point on a slab in our DFT code, with a search for lower electronic states, 2 runs (104 to 109 atoms): 69 to 113 s each on 16 vCPUs (AMD EPYC).", "RPBE single point on a slab in our DFT code, with a search for lower electronic states, 2 runs (104 to 109 atoms): 64 to 71 s each on 16 vCPUs (AMD EPYC, Intel Xeon).", "rev-vdW-DF2 force constants of an adsorbate by finite differences in our DFT code (109 atoms): 575 s on 16 vCPUs (AMD EPYC)."]}